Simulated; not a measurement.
{"formula": "Rb2Hg2SnTe4", "space_group": "C2/m", "property": "point defect", "of": {"defect": "Rb vacancy"}, "method": {"name": "DD-RSH-CAM supercell at one k-point, with the atoms held where r²SCAN+rVV10 left them after a search in PBEsol, and corrected for its size", "program": "VASP 6.6.1, with our DFT code for the band gap and the permittivities, and pydefect 0.10.1 for the correction"}, "notes": ["Charges from +1 to −1 were calculated, in a supercell of 54 atoms whose images lie 12.1 Å apart. There, at one mean-value k-point, away from Γ, VASP relaxed five defect structures with PBEsol, and then, with r²SCAN+rVV10, the best at each charge that the defect held. A relaxation stops, often at its first step in the second functional, once it is predicted to gain under 4 meV more in the first or 8 meV in the second, and that gain is counted. One that runs out of steps may have up to 50 meV left. The size correction (after Kumagai and Oba) uses a static permittivity of 11 to 76 by axis."], "caution": "Some of these results are doubtful; see the notes after them.", "values": {"host_band_gap_eV": 0.94, "further_charges_may_be_stable": true}, "structure": {"cell": {"a": 17.044, "b": 4.646, "c": 8.559, "beta": 109.46}, "sites": [["Rb", "4i", 0.1297, 0, 0.5712], ["Hg", "4i", 0.334, 0, 0.0225], ["Sn", "2a", 0, 0, 0], ["Te", "4i", 0.2006, 0, 0.1894], ["Te", "4i", 0.4922, 0, 0.2533]], "relaxed_in": "r²SCAN+rVV10", "starting_structure": "a calculated one from the Alexandria database"}, "ground_state": {"method": "r²SCAN+rVV10", "program": "our DFT code", "energy_above_hull_meV_per_atom": 28, "magnetic_order": "none"}, "notes_on_the_results": {"notes": ["VASP then ran DD-RSH-CAM on two of the defect's structures and on the perfect cell, with the atoms held. Those are the states that were stable in r²SCAN or might become so, and the hybrid hasn't tested any other charge. The valence-band top is the perfect cell's highest level, moved by r²SCAN's step from its k-point to the true top, and the gap of 0.9 eV is DD-RSH-CAM's by our DFT code. These values leave out spin–orbit coupling, which hardly changes the ground state's gap. DD-RSH-CAM's share of exact exchange falls from 100% at short range to 11% at long range, which is the inverse of the crystal's electronic permittivity, and is half way between at 0.4 Å.", "As the Fermi level rises through the gap, the defect's charge goes from 0 to −1. (0/−1) isn't settled: at a charge of 0, the search for a trapped hole found only one that has at most a quarter of its orbital on any one atom, and whose depth this method can't give. It isn't known whether the defect can turn positive.", "Counting from the valence-band top, the study from r²SCAN+rVV10's energies, in HSE06's gap of 0.7 eV, has (0/−1) not settled.", "At a charge of −1, its 7 nearest Te (at first 3.74 to 3.84 Å away) move by under 0.05 Å on average, its 3 nearest Hg (at first 4.05 to 4.25 Å away) move about 0.05 Å inwards, and its nearest Rb (at first 4.18 Å away) moves about 0.2 Å inwards.", "In DD-RSH-CAM some of the charge is in a band at a charge of 0, so that state is left out.", "These further numbers aren't settled. A state at a charge of 0 isn't counted, since some of the charge is in a band. If it is counted, then by DD-RSH-CAM's own states, at 0 and −1, (0/−1) lies 0.03 eV above the valence-band top. The energy of a hole in a wide orbital depends on the cell. At its one k-point, the perfect crystal's highest filled level lies 0.23 eV below the valence-band top, and the hole gains up to 0.16 eV by exchange with itself.", "The remaining notes are on the crystal's structure and ground state.", "In r²SCAN+rVV10, a gap as narrow as this crystal's is often half the real one, or less."], "on_the_method": {"known_error": "This sort of defect wasn't checked systematically, but donors' levels deeper than 0.1 eV were 0.4 eV from measured ones on average, and anion vacancies' 0.2 eV."}}, "run_times": {"this_property": ["Our DFT code, r²SCAN DFPT permittivity and Born charges with their ground state (9 atoms, 80 k-points, 640-point k-mesh for the density and further k-points of its own for the field's response): 5.1 min on 16 vCPUs (Intel Xeon).", "Our DFT code, RPA@r²SCAN dielectric matrix at one q-point with its ground state (9 atoms, 3 k-points, 1,333 empty bands, 150 eV screening cutoff): 72 s on 16 vCPUs (Intel Xeon).", "Our DFT code, DD-RSH-CAM single point (9 atoms, 72 k-points): 2.0 min on 32 vCPUs (Intel Xeon).", "Our DFT code, DD-RSH-CAM's screened stand-in single point with band energies (9 atoms, 72 k-points, bands at 7 k-points): 3.8 min on 32 vCPUs (Intel Xeon).", "Our DFT code, r²SCAN single point, 2 runs (9 atoms): 14 s (36 k-points) and 34 s (135 k-points) on 4 vCPUs (Intel Xeon).", "Our DFT code, r²SCAN single point with band energies, 2 runs (9 atoms, 80 k-points): 13 s (bands at 63 k-points) and 17 s (bands at 142 k-points) on 16 vCPUs (Intel Xeon).", "Our DFT code, r²SCAN single point with band energies, 2 runs (9 atoms, 80 k-points): 36 s (bands at 4 k-points) and 46 s (bands at 30 k-points) on 4 vCPUs (Intel Xeon).", "Our DFT code, HSE06 single point with band energies (9 atoms, 72 k-points, bands at 7 k-points): 3.4 min on 32 vCPUs (Intel Xeon).", "Our DFT code, r²SCAN DFPT Γ-point phonons, permittivity and Born charges with their ground state (9 atoms, 80 k-points, 640-point k-mesh for the density and further k-points of its own for the field's response): 5.3 min on 16 vCPUs (Intel Xeon).", "Our DFT code, r²SCAN DFPT Γ-point phonons with their ground state (9 atoms, 288 k-points): 3.2 min on 16 vCPUs (Intel Xeon).", "pydefect, finite-size charge corrections, 8 runs: 3 to 4 s each on 4 vCPUs (AMD EPYC), summing to 25 s.", "Its runs, timed or not, include those on the perfect crystal, and the semilocal search for the defect's structures."]}}